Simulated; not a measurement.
{"formula": "Fe2IrGa", "space_group": "P4/mmm", "property": "magnetocrystalline anisotropy and orbital moments", "method": {"name": "r²SCAN with spin–orbit coupling, in the projected form, by second variation, summed by tetrahedra, without the spins' canting", "program": "dft", "known_error": "On 20 ferromagnetic metals in our tests, given their measured structures and orders, it had the measured easy direction for 16 and the anisotropy constant within a factor of two for 10, but another order can reverse its sign. r²SCAN has no unique form for spins that can tilt. On 60 random magnets with small cells, in the DFT code but with smearing, older PAW data and coarser k-meshes, the spin–orbit part in its multicollinear form, which we trust less, differed from the projected form's by a median of 21%, and had the other sign for 6."}, "notes": ["With so heavy an element, second variation can be a third off a self-consistent result.", "The anisotropy is for 0 K, and includes the dipolar energy. We haven't tested the orbital moments against measurements.", "The remaining notes are on the crystal's structure and ground state.", "r²SCAN puts the magnetic metals Cr, Fe and Co too low in energy beside many of their compounds, so one that has been made can seem unstable, most of all where that element is among its competing phases.", "r²SCAN can give a metal moments that are too large, or that the real one lacks, and can choose the wrong order."], "caution": "The crystal's structure or ground state is in some doubt; see the notes after the results.", "values": {"anisotropy_constant_MJ_per_m3": -1.39, "anisotropy_energy_meV_per_magnetic_atom": -0.23, "easy_plane_at_right_angles_to": "c", "direction_is_clear_of_the_k_point_error": true, "field_that_turns_it_out_of_the_plane_T": 2.6, "spin_magnetisation_T": 1.34, "orbital_moments_μB": {"spins along c": {"Fe": 0.079, "Ir": 0.087, "Ga": 0.003}, "spins along a": {"Fe": 0.083, "Ir": 0.06, "Ga": 0.001}}}, "structure": {"cell": {"a": 3.67, "c": 3.907}, "sites": [["Fe", "2e", 0, 0.5, 0.5], ["Ir", "1a", 0, 0, 0], ["Ga", "1c", 0.5, 0.5, 0]], "relaxed_in": "r²SCAN", "starting_structure": "a calculated one from the Alexandria database"}, "ground_state": {"method": "r²SCAN", "program": "dft", "energy_above_hull_meV_per_atom": 36, "magnetic_order": "ferromagnetic"}, "notes_on_the_results": {"notes": ["Spin–orbit coupling is added to the collinear state by second variation. In r²SCAN the spin moments within atomic spheres are Fe 2.97, Ir 0.41, Ga −0.09 μB. The magnetic atoms are taken to be those of Fe.", "The spins lie in the plane at right angles to c. Along c they cost 0.228 meV per magnetic atom more, so K = −1.39 MJ/m³, to within about 0.17 from the k-points and how they are summed.", "In meV per magnetic atom, the energy along a less that along c is made of −0.154 from spin–orbit coupling in second variation with smearing, −0.016 from removing the smearing and −0.058 from the dipolar fields between the atoms (without a sample's shape). Half the change in each element's spin–orbit energy is Fe −0.174, Ir +0.096, Ga −0.040. That splits what two elements cause together equally between them, and would add up to the first part if second order were exact.", "Orbital moments are means over a site's atoms, projected on orthogonalised (Löwdin) atomic orbitals, in second variation, and positive where parallel to the atom's spin.", "As a magnet it has no easy axis, and so no magnetic hardness.", "The dipolar part is summed over the spin density of the run without spin–orbit coupling. It leaves out each atom's field on itself, taking an atom to be all the points that lie nearest to it. With touching spheres as the atoms, it would be −0.056 meV per magnetic atom, in place of −0.058.", "In its projected form, r²SCAN sees the spin density only along the direction that is being tested, so a tilt of the spins away from that direction has no exchange field. Symmetry lets the spins cant when they lie along some of these directions. The projected form leaves out the energy of that canting, which can exceed the whole anisotropy, and reverse its sign.", "The finest k-mesh has 18,522 points. The directions' energies are summed on it by tetrahedra, which have no smearing but converge more slowly with the k-mesh. The density, the spin and orbital moments and the elements' shares have a Gaussian smearing of 0.1 eV. The PAW data and the cutoff, of 627 eV, are the defaults of the DFT code.", "The remaining notes are on the crystal's structure and ground state.", "Another structure of this formula, one from OQMD in space group F-43m, lies 15 meV per atom below the crystal."]}, "run_times": {"this_property": ["r²SCAN single point (4 atoms, 686 k-points, spin-polarised): 15 s on 4 vCPUs (Intel Xeon).", "NumPy and SciPy, dipolar sum over the spin density: 2 s on 4 vCPUs (Intel Xeon).", "r²SCAN single point with force-theorem magnetic anisotropy, continued from the converged state, 2 runs (4 atoms, 686 k-points, spin-polarised): 1.8 min (5,488-point k-mesh for the non-self-consistent bands) and 3.1 min (18,522-point k-mesh for the non-self-consistent bands) on 4 vCPUs (Intel Xeon).", "Together these used 21 vCPU-minutes."]}}